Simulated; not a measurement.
{"formula": "Dy3AgGeS7", "space_group": "P6_3", "property": "point defect", "of": {"defect": "Mg on Dy's site"}, "method": {"name": "HSE06 supercell at one k-point, with the atoms held where r²SCAN left them after a search in PBEsol, and corrected for its size", "program": "VASP 6.6.1, with our DFT code for the band gap and the permittivities, and pydefect 0.10.1 for the correction", "known_error": "Only two deep acceptors' levels were checked, which were 0.06 and 0.13 eV deeper than measured; it binds localised holes less deeply than our study in r²SCAN, by up to 2 eV in the widest gaps."}, "notes": ["Charges from +1 to −1 were calculated, in a supercell of 48 atoms whose images lie 10.0 Å apart. There, at one mean-value k-point, away from Γ, VASP relaxed eleven defect structures with PBEsol, and then, with r²SCAN, the best at each charge that the defect held. A relaxation stops, often at its first step in the second functional, once it is predicted to gain under 4 meV more in the first or 8 meV in the second, and that gain is counted. One that runs out of steps may have up to 50 meV left. The size correction (after Kumagai and Oba) uses a static permittivity of 15.8 to 16.3 by axis.", "This Mg has no valence electron left to give once the defect's charge is −1, so at +1 the further holes are on the host's atoms. Only the nearest neighbours are listed, so longer bonds may be left out.", "The remaining notes are on the crystal's structure and ground state.", "Dy is calculated as trivalent, with its 4f electrons held in the core, so their moment and levels are left out. Its PAW file is pslibrary's, regenerated with an added f projector that was set by agreement with VASP.", "r²SCAN puts Cu's and Ag's filled d levels too high, so such a compound's gap is typically 0.6 to 1.1 eV too narrow, and can close."], "caution": "Some of these results are doubtful; see the notes after them.", "structure": {"cell": {"a": 9.981, "c": 5.774}, "sites": [["Ag", "2a", 0, 0, 0], ["Dy", "6c", 0.1332, 0.361, 0.3978], ["Ge", "2b", "1/3", "2/3", 0.813], ["S", "2b", "1/3", "2/3", 0.1919], ["S", "6c", 0.107, 0.275, 0.9366], ["S", "6c", 0.1016, 0.5807, 0.6514]], "relaxed_in": "r²SCAN", "starting_structure": "a guess, made by putting other elements into another crystal's structure, and relaxing or resizing it with learned potentials"}, "values": {"host_band_gap_eV": 2.92, "stable_charges": [1, 0, -1], "further_charges_may_be_stable": true, "transition_levels": [{"charges": "+1/0", "above_valence_band_eV": null, "below_conduction_band_eV": null}, {"charges": "0/-1", "above_valence_band_eV": null, "below_conduction_band_eV": null}]}, "ground_state": {"method": "r²SCAN", "program": "our DFT code", "energy_above_hull_meV_per_atom": 10, "magnetic_order_without_4f_moments": "none"}, "notes_on_the_results": {"notes": ["VASP then ran HSE06 on four of the defect's structures and on the perfect cell, with the atoms held. Those are the states that were stable in r²SCAN or might become so, and the hybrid hasn't tested any other charge. The valence-band top is the perfect cell's highest level, moved by r²SCAN's step from its k-point to the true top, and the gap of 2.9 eV is HSE06's by our DFT code. The 4f electrons of Dy are held in the core, so any band edge, level or trapping that they would bring is left out.", "A carrier is widely spread in the hybrid. In so small a cell its exchange with itself and the size correction then make its level too deep, so that isn't settled. In our tests such acceptors came out 0.15 to 0.35 eV deeper than measured.", "As the Fermi level rises through the gap, the defect's charge goes from +1 to 0, then −1. (+1/0) isn't settled, and came out 0.08 eV above the valence-band top and 2.85 eV below the conduction-band bottom. (0/−1) isn't settled, and came out 0.33 eV above the valence-band top and 2.59 eV below the conduction-band bottom.", "Counting from the valence-band top, the study from r²SCAN's energies, in the same gap, has (0/−1) at 0.50 eV. That study's energy at a charge of 0 isn't plain r²SCAN's, whose self-interaction tends to spread a carrier. The trapped hole's energy is taken from its orbital, as calculated in the same structure without that carrier.", "At a charge of −1, it has 5 S at 2.54 to 2.87 Å, where Dy had 8 S at 2.77 to 3.20 Å and 1 Ag at 3.21 Å (of which 1 Ag is now 3.43 Å away and 3 S are now 3.18 to 3.80 Å away), and lies 0.6 Å off the site. At a charge of 0, with one unpaired electron and 73% of the atoms' spin on three S and one Ag, it has 5 S at 2.53 to 2.86 Å, where Dy had 8 S at 2.77 to 3.20 Å and 1 Ag at 3.21 Å (of which 1 Ag is now 3.42 Å away and 3 S are now 3.31 to 3.80 Å away), and lies 0.6 Å off the site. At a charge of +1, it has 6 S at 2.58 to 3.14 Å and 1 Ag at 3.00 Å, where Dy had 8 S at 2.77 to 3.20 Å and 1 Ag at 3.21 Å (of which 2 S are now 3.35 to 3.48 Å away), and lies 0.7 Å off the site, and one S atom has moved 1.1 Å off its site, and two S have formed a bond of 2.16 Å.", "At a charge of 0 a carrier has a wide orbital, which in so small a cell gains up to 0.13 eV too much by exchange with itself, so it may be bound that much less. With self-interaction taken out, the study in r²SCAN traps a hole 0.50 eV from the valence-band top, at a charge of 0. Methods can differ by half an eV or more on such a carrier, even on one structure.", "No starting structure put a second hole into the first one's distortion, so a state with two may lie lower than any here, which would deepen its level or add one.", "HSE06 often makes so wide a gap too narrow, by a few tenths of an eV or, in the widest, by over 2 eV, so levels may lie further from one edge or both than is given, and one just inside the true gap may be missed."]}, "run_times": {"this_property": ["Our DFT code, r²SCAN single point (24 atoms, 36 k-points): 14 s on 4 vCPUs (AMD EPYC).", "Our DFT code, HSE06 single point with band energies (24 atoms, 36 k-points, bands at 4 k-points): 11 min on 16 vCPUs (Intel Xeon).", "Our DFT code, r²SCAN single point with band energies (24 atoms, 45 k-points, bands at 4 k-points): 22 s on 4 vCPUs (AMD EPYC).", "Our DFT code, r²SCAN DFPT Γ-point phonons, permittivity and Born charges with their ground state (24 atoms, 45 k-points, 288-point k-mesh for the field's response in a reduced basis): 26 min on 16 vCPUs (Intel Xeon).", "pydefect, finite-size charge corrections, 27 runs: 2 to 3 s each on 4 vCPUs (AMD EPYC), summing to 65 s.", "Its runs, timed or not, include those on the perfect crystal, and the semilocal search for the defect's structures."]}}